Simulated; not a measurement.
{"material": "Al0.75Sc0.25N with B on 8.33% of the cation sites, as a (0001) film at +3% biaxial strain", "series": ["Wurtzites with 4 B on cation sites, in a cell of 48 formula units, as a film at +3% strain: the host changes", "Al0.75Sc0.25N with 4 B on cation sites, in a cell of 48 formula units, as a film: the strain changes", "Al0.75Sc0.25N with 4 X on cation sites, in a cell of 48 formula units, as a film at +3% strain: the element X changes", "Al0.75Sc0.25N with n B on cation sites, in a cell of 48 formula units, as a film at +3% strain: the number n changes"], "method": "Plane-wave PAW DFT in our DFT code, with static nuclei, in a neutral periodic cell of 48 formula units, Al32Sc12B4N48. Structures were searched with the learned potential PET-MAD, which also proposed the steps, and relaxed on r²SCAN+rVV10's forces at the k-point (¼, ¼, ¼). Values in r²SCAN, PBEsol and LDA are each relaxed again in that functional, on its own lattice, and HSE06's are single points on the r²SCAN+rVV10 structures. Energies, gaps and charges are taken on four k-points that include Γ, after a search for lower electronic states, which also tries spin in the main method, and in the others if the gap is narrow. A gap is between the last filled and the first empty level there, a defect's included. The smooth cutoff is centred at 570 eV, or 510 eV in HSE06. The film is a bulk cell with no surfaces, whose plane is held at this strain from the same composition's stress-free wurtzite phase (positive is tensile). Its height is free. The cations are in one fixed quasi-random arrangement. Coordinations are Hoppe's effective ones, with their weighted bond lengths. The layered structure is the wurtzite's own cell, relaxed with each column's mean buckling held at zero, so it needn't be a minimum. Two cells' levels are lined up by the mean electrostatic potential at their N atoms. There is no vibrational, surface or interface energy.", "known_errors": ["The checks against measurements give mean differences, for r²SCAN+rVV10 unless another method is named. Our marks were set beforehand. A value's is in brackets, and changes between compositions or stresses have to be within 50% of their size, with 80% going the right way.", "The lattice constant a, against AlScN and GaScN films: 0.8% off on 13 values (mark 1%); the changes are 31% off; 9 of 9 go the right way. This met our marks.", "The ratio c/a, against AlScN, AlBN, GaScN and ZnMgO films: 0.9% off on 20 values (mark 1.5%); the changes are 33% off; 12 of 12 go the right way. This met our marks.", "The HSE06 gap, against AlScN, AlBN, AlYN and ZnMgO films: 12% off on 13 values (mark 10%); the changes are 39% off; 7 of 8 go the right way. This missed our marks.", "The dopant's share past which rock salt is lower than wurtzite, against where it first appears in films: 33% off on 4 values (mark 25%). This missed our marks. It's 49% against 35 to 40% in AlScN, 37% against 58% in ZnMgO, and 19% against 30% in AlCrN.", "Other dopants weren't checked, nor the effects of vacancies or strain.", "VASP's r²SCAN+rVV10 differs by 1% on 7 energies (of 339 meV per formula unit on average).", "In undoped crystals, on 33 energies (of 350 meV per formula unit on average), the differences from the RPA are 3% for r²SCAN+rVV10, 5% for r²SCAN, 9% for PBEsol, 6% for LDA and 4% for HSE06.", "A doped cell's stress-free phases are searched twice, the second time harder. So a lower form may remain.", "Another quasi-random arrangement of the dopants changed 36 energies between phases by 5% on average, and 27 meV per formula unit at most."], "energy_over_the_wurtzite_phase_meV_per_formula_unit": {"layered hexagonal (held flat)": {"r²SCAN+rVV10": 116.8, "r²SCAN": 127.8, "PBEsol": 84.9, "LDA": 77.4, "HSE06": 120.4, "methods_agree_on_the_sign": "yes"}}, "lowest_of_these": {"r²SCAN+rVV10": "wurtzite", "r²SCAN": "wurtzite", "PBEsol": "wurtzite", "LDA": "wurtzite", "HSE06": "wurtzite"}, "changes": {"from": "Al0.75Sc0.25N with B on 8.33% of the cation sites, as a (0001) film at 0% biaxial strain", "the layered hexagonal (held flat) phase's energy over the wurtzite phase's, in meV per formula unit": {"r²SCAN+rVV10": -90.3, "r²SCAN": -88.0, "PBEsol": -88.6, "LDA": -92.2, "HSE06": -87.1, "methods_agree_on_the_sign": "yes"}, "the wurtzite phase's gap, in eV": {"r²SCAN+rVV10": -0.3, "r²SCAN": -0.29, "PBEsol": -0.3, "LDA": -0.33, "HSE06": -0.28, "methods_agree_on_the_sign": "yes"}, "the wurtzite phase's last filled and first empty levels, in eV": {"HSE06": [0.06, -0.21]}}, "phases": {"wurtzite": {"search": "PET-MAD relaxed 17 starts, of which 17 kept this phase, and r²SCAN+rVV10 refined 1.", "r²SCAN+rVV10": {"a_A": 3.302, "c_A": 4.791, "c_over_a": 1.451, "mean_u": 0.4004, "least_and_most_buckling_of_a_column_A": [0.18, 0.82], "volume_per_cation_site_A3": 22.62, "by_element": {"Al": {"coordination": 3.9, "bond_A": 1.917, "bader_charge_e": 2.49}, "B": {"coordination": 2.9, "bond_A": 1.513, "bader_charge_e": 2.24}, "Sc": {"coordination": 4.1, "bond_A": 2.107, "bader_charge_e": 1.9}, "N": {"coordination": 3.2, "bond_A": 1.852, "bader_charge_e": -2.32}}, "mean_stress_in_the_plane_GPa": 8.4}, "r²SCAN": {"a_A": 3.306, "c_A": 4.809}, "PBEsol": {"a_A": 3.307, "c_A": 4.767}, "LDA": {"a_A": 3.282, "c_A": 4.713}, "gap_eV": {"r²SCAN+rVV10": 2.25, "r²SCAN": 2.28, "PBEsol": 1.88, "LDA": 1.82, "HSE06": 3.1}}, "layered hexagonal (held flat)": {"r²SCAN+rVV10": {"a_A": 3.302, "c_A": 4.404, "c_over_a": 1.334, "mean_u": 0.5, "least_and_most_buckling_of_a_column_A": [0.0, 0.0], "volume_per_cation_site_A3": 20.79, "by_element": {"Al": {"coordination": 4.1, "bond_A": 1.933, "bader_charge_e": 2.51}, "B": {"coordination": 2.9, "bond_A": 1.55, "bader_charge_e": 2.23}, "Sc": {"coordination": 4.6, "bond_A": 2.101, "bader_charge_e": 1.88}, "N": {"coordination": 3.5, "bond_A": 1.875, "bader_charge_e": -2.33}}, "mean_stress_in_the_plane_GPa": -0.3}, "r²SCAN": {"a_A": 3.306, "c_A": 4.417}, "PBEsol": {"a_A": 3.307, "c_A": 4.383}, "LDA": {"a_A": 3.282, "c_A": 4.336}, "gap_eV": {"r²SCAN+rVV10": 1.97, "r²SCAN": 2.01, "PBEsol": 1.57, "LDA": 1.5, "HSE06": 2.78}, "last_filled_and_first_empty_levels'_shifts_from_the_wurtzite_phase_eV": {"HSE06": [0.33, 0.02]}}}, "r²SCAN+rVV10_structure_of_the_wurtzite_phase": {"cell_A": [[9.906, 0.0, 0.0], [0.0, 11.439, 0.0], [0.0, 0.0, 9.583]], "fractional_positions": {"Al": "0.9999 0.9988 0.0023; 0.1694 0.2461 0.9995; 0.0033 0.1655 0.2518; 0.1578 0.4058 0.2465; 0.9934 0.0046 0.5053; 0.1563 0.2601 0.5063; 0.0045 0.1743 0.7529; 0.0093 0.4865 0.9807; 0.1532 0.9204 0.2595; 0.9819 0.4943 0.4963; 0.1497 0.7525 0.5053; 0.9726 0.6511 0.7468; 0.1558 0.9157 0.7491; 0.3345 0.1716 0.2605; 0.5010 0.4084 0.2538; 0.5158 0.2503 0.5003; 0.3311 0.4972 0.0080; 0.4894 0.7496 0.0021; 0.5060 0.9200 0.2588; 0.5061 0.7505 0.5072; 0.5026 0.9140 0.7481; 0.8506 0.2427 0.9946; 0.6753 0.1606 0.2543; 0.6747 0.0000 0.5089; 0.8380 0.2588 0.4970; 0.6886 0.1725 0.7461; 0.8402 0.7390 0.0074; 0.8383 0.9222 0.2560; 0.6722 0.5043 0.5021; 0.8246 0.7527 0.5006; 0.6639 0.6696 0.7589; 0.8409 0.9124 0.7508", "B": "0.2061 0.3892 0.7723; 0.9937 0.7176 0.2798; 0.8871 0.3938 0.7654; 0.6091 0.5302 0.0256", "Sc": "0.1403 0.7447 0.9919; 0.3307 0.0000 0.9965; 0.5150 0.2601 0.9923; 0.3314 0.9956 0.4858; 0.3387 0.1684 0.7302; 0.5082 0.4234 0.7399; 0.3170 0.6693 0.2448; 0.3219 0.4892 0.4835; 0.3231 0.6600 0.7361; 0.6753 0.9954 0.9845; 0.8340 0.4172 0.2177; 0.6671 0.6738 0.2356", "N": "0.9986 0.0039 0.2015; 0.1704 0.2424 0.1984; 0.0017 0.1679 0.4517; 0.1389 0.4120 0.4401; 0.9982 0.0075 0.7014; 0.1600 0.2734 0.7064; 0.0102 0.1592 0.9486; 0.1841 0.4065 0.9278; 0.0155 0.4798 0.1708; 0.1274 0.7565 0.2194; 0.9894 0.6743 0.4309; 0.1458 0.9134 0.4560; 0.9568 0.4926 0.6904; 0.1370 0.7485 0.7061; 0.9766 0.6459 0.9390; 0.1540 0.9194 0.9469; 0.3307 0.0011 0.2297; 0.5063 0.2430 0.2116; 0.3329 0.1846 0.4662; 0.5157 0.4112 0.4508; 0.3299 0.9850 0.7080; 0.5255 0.2432 0.7002; 0.3346 0.1757 0.9477; 0.5088 0.4507 0.9592; 0.3304 0.4818 0.2124; 0.4885 0.7650 0.1991; 0.3260 0.6778 0.4724; 0.5184 0.9126 0.4568; 0.3000 0.4727 0.7023; 0.5072 0.7548 0.7051; 0.3278 0.6606 0.9700; 0.5002 0.9044 0.9449; 0.6704 0.9969 0.2058; 0.8378 0.2341 0.1930; 0.6773 0.1637 0.4544; 0.8239 0.4181 0.4345; 0.6758 0.0009 0.7108; 0.8506 0.2659 0.6951; 0.6892 0.1719 0.9413; 0.8739 0.3902 0.9165; 0.6421 0.5003 0.1705; 0.8630 0.7558 0.2087; 0.6649 0.6698 0.4463; 0.8342 0.9187 0.4543; 0.6508 0.5260 0.6871; 0.8250 0.7517 0.6985; 0.6550 0.6556 0.9719; 0.8508 0.8994 0.9491"}}, "run_times": ["one phase's search with PET-MAD, and its r²SCAN+rVV10 relaxations in our DFT code, 2 runs (96 atoms): 271 to 345 s each on 8 vCPUs (AMD EPYC).", "one phase's r²SCAN+rVV10 relaxations in our DFT code as a clamped film, with starts and steps from PET-MAD (96 atoms): 152 s on 8 vCPUs (Intel Xeon).", "one route's r²SCAN+rVV10 relaxations and elastic bands in our DFT code, with starts and steps from PET-MAD (96 atoms): 1,339 s on 8 vCPUs (Intel Xeon).", "r²SCAN+rVV10 single points in our DFT code, with a search for lower electronic states and Bader charges (96 atoms): 508 s on 8 vCPUs (Intel Xeon).", "the phases, bands and saddle relaxed again in r²SCAN, in our DFT code, with steps from PET-MAD (96 atoms): 680 s on 8 vCPUs (Intel Xeon).", "r²SCAN single points in our DFT code, with a search for lower electronic states (96 atoms): 331 s on 8 vCPUs (AMD EPYC).", "the phases, bands and saddle relaxed again in PBEsol, in our DFT code, with steps from PET-MAD (96 atoms): 787 s on 8 vCPUs (Intel Xeon).", "PBEsol single points in our DFT code, with a search for lower electronic states (96 atoms): 80 s on 8 vCPUs (Intel Xeon).", "the phases, bands and saddle relaxed again in LDA, in our DFT code, with steps from PET-MAD (96 atoms): 698 s on 8 vCPUs (Intel Xeon).", "LDA single points in our DFT code, with a search for lower electronic states (96 atoms): 55 s on 8 vCPUs (Intel Xeon).", "HSE06 single points in our DFT code, with a search for lower electronic states (96 atoms): 26 s on one H100."]}